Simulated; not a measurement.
{"formula": "YPdBi", "space_group": "F-43m", "property": "Seebeck coefficient against doping and temperature", "of": {"carriers": "electrons"}, "method": {"name": "Boltzmann equation at a constant relaxation time, on r²SCAN's bands with spin–orbit coupling", "program": "The DFT code and BoltzTraP2 26.3.1", "known_error": "In our tests on six undoped semimetals at 300 K, it had the wrong sign in four, and missed the measured coefficients by 9 to 177 μV/K. In later tests with the DFT code on ScAs and WSi₂, whose bands overlap by over 1 eV, it had the right signs, and missed their small coefficients by up to 7 μV/K. In our tests on 18 doped crystals with gaps under 1 eV in r²SCAN, it missed 76 measured coefficients by 24 μV/K in the median, and nine in ten by under 100."}, "notes": ["BoltzTraP2 interpolated the bands from 195 k-points that symmetry leaves distinct, and misses further points near the edges by about 1 meV.", "In an intermetallic compound of a transition metal, HSE06 can make the gap far too wide.", "Each mass is that of one parabolic band with as many electrons and the same conductivity or Seebeck coefficient. Those are of the electrons alone, and count the undoped crystal's own among them.", "While one sign of carrier conducts, the coefficient depends on how the relaxation time changes with energy, and not on its length. The second set of values has scattering in proportion to the density of states, which in doped crystals missed measurements by more, nearly always falling short, and sometimes had the wrong sign.", "Doping only moves the Fermi level in the static crystal's bands, which is crude at 10²¹ per cm³. Phonon drag and polarons are left out, and whether the crystal can be so doped or so heated isn't calculated.", "The remaining notes are on the crystal's structure and ground state.", "The ground state's two gaps alone don't show whether spin–orbit coupling has inverted the bands.", "Without spin–orbit coupling, the gap in r²SCAN of a compound of Pb, Bi or Po can be far wider than the real one, as it is in PbTe and Bi₂Te₃.", "With spin–orbit coupling a gap in r²SCAN is usually too narrow, unless the bands are inverted, so it needn't be nearer the real one than the gap without."], "caution": "Some of these results are doubtful; see the notes after them.", "values": {"net_doping_per_cm3": [1e+18, 1e+19, 1e+20, 1e+21], "seebeck_coefficient_microvolt_per_K": {"300 K": [6, -126, -203, -54], "600 K": [-12, -40, -193, -101], "900 K": [-23, -35, -136, -135]}, "seebeck_coefficient_with_scattering_by_density_of_states_microvolt_per_K": {"300 K": [143, 144, -114, -37], "600 K": [103, 104, 46, -69], "900 K": [86, 85, 69, -79]}, "conductivity_over_relaxation_time_1e18_per_ohm_m_s": {"300 K": [0.98, 1.0, 4.7, 52], "600 K": [4.1, 4.1, 6.3, 51], "900 K": [8.5, 8.5, 9.7, 51]}, "undoped_seebeck_coefficient_microvolt_per_K": {"300 K": 19, "600 K": -9, "900 K": -21}, "undoped_seebeck_coefficient_with_scattering_by_density_of_states_microvolt_per_K": {"300 K": 141, "600 K": 103, "900 K": 86}, "undoped_conductivity_over_relaxation_time_1e18_per_ohm_m_s": {"300 K": 1.0, "600 K": 4.1, "900 K": 8.5}, "undoped_carriers_of_each_sign_per_cm3": {"300 K": 6.7e+18, "600 K": 3e+19, "900 K": 6.5e+19}, "fermi_level_above_the_conduction_band_bottom_eV": {"300 K": [-0.07, -0.05, 0.01, 0.17], "600 K": [-0.11, -0.1, -0.03, 0.16], "900 K": [-0.14, -0.13, -0.08, 0.14]}, "conductivity_mass_in_electron_masses": {"300 K": [0.64, 0.64, 0.61, 0.54], "600 K": [0.58, 0.58, 0.58, 0.55], "900 K": [0.57, 0.57, 0.57, 0.56]}, "seebeck_mass_in_electron_masses": {"300 K": [2.4, 2.4, 2.3, 1.8], "600 K": [2.1, 2.0, 2.0, 1.8], "900 K": [1.9, 1.9, 1.9, 1.8]}, "highest_power_factor_over_relaxation_time_1e10_W_per_m_K2_s": {"300 K": 22, "600 K": 55, "900 K": 92}, "doping_at_that_power_factor_per_cm3": {"300 K": 2e+20, "600 K": 6e+20, "900 K": 1e+21}, "seebeck_coefficient_at_that_power_factor_microvolt_per_K": {"300 K": -141, "600 K": -133, "900 K": -135}, "gap_of_these_bands_eV": 0.06}, "structure": {"cell": {"a": 6.686}, "sites": [["Y", "4a", 0, 0, 0], ["Pd", "4c", 0.25, 0.25, 0.25], ["Bi", "4b", 0.5, 0.5, 0.5]], "relaxed_in": "r²SCAN", "starting_structure": "a calculated one from the Materials Project"}, "ground_state": {"method": "r²SCAN", "program": "dft", "energy_above_hull_meV_per_atom": 0, "magnetic_order": "none"}, "notes_on_the_results": {"notes": ["The undoped crystal's own electrons and holes change the coefficient by 10 μV/K or more up to 10¹⁹ per cm³ at 300 K, up to 10²⁰ at 600 K and up to 10²⁰ at 900 K, and the second set's often at heavier doping and lower temperature too. Those values, of which some even have their sign reversed, hang on the gap, and on giving electrons and holes the same relaxation time. HSE06 gives these bands a gap of 0.12 eV.", "The bands have a gap of 0.06 eV, against a gap of 0.18 eV without spin–orbit coupling. A narrow gap or an overlap can change much with the method, and these results with it.", "Within 0.3 eV of their bottom, the conduction bands have minima at X (3 valleys) and at Γ (one valley, 0.03 eV higher). Valleys with a barrier of under 15 meV between them count as one.", "The undoped values hang on the gap, and the coefficient above all on the assumption that electrons and holes have the same relaxation time. At 600 and 900 K the two sets disagree even in its sign, so the bands alone don't settle it.", "The highest power factor is sought among the dopings of 10¹⁷ to 10²¹ per cm³ that give the coefficient the carriers' own sign, and leave the Fermi level within 0.5 eV of the gap. At 900 K it is still rising at one of those limits."]}, "run_times": {"this_property": ["r²SCAN+SOC single point with band energies, 4 runs (3 atoms, 6×6×6 k-mesh): from 14 s (bands at 29 k-points) to 21 s (bands at 80 k-points) on 4 vCPUs (AMD EPYC), summing to 69 s.", "BoltzTraP2, band interpolation and Boltzmann transport (3 atoms, 10 bands, 195 irreducible k-points): 19 s on 4 vCPUs (AMD EPYC).", "BoltzTraP2, band interpolation and search for valleys (3 atoms, 10 bands, 195 irreducible k-points): 21 s on 4 vCPUs (AMD EPYC).", "Together these used 7.3 vCPU-minutes."]}}